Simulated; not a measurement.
{"formula": "Sr2ScPt3Ge4", "space_group": "P-4m2", "property": "relaxed structure and formation energy", "method": {"name": "r²SCAN", "program": "our DFT code", "known_error": "On alloys and other crystals with few anions or none in our tests, it missed measured formation enthalpies by 0.05 eV per atom and volumes by 1.5% on average. Its competing phases and elements may have used any of our builds. Put on one zero, their energies agreed within 0.13 meV per atom in nine of ten, but about one magnetic run in fifty ended in another state."}, "notes": ["A learned potential took the relaxation's first steps, and DFT finished it. No distortion of lower symmetry was looked for, except any that an order of spins or orbitals brings, so the crystal may be unstable against one.", "The values with spin–orbit coupling rest on a further run, with no atom moved. All the others leave it out. In our tests on six compounds, our DFT code and VASP differed by 0.01 eV per atom on average in the coupling's effect on the formation energy.", "The hull is built from a list of measured and predicted phases of these elements, in the same method. Most of those were relaxed by a learned potential and then loosely by DFT, which in a few left the potential's cell as it was.", "In our tests the cohesive energies of 22 transition metals missed by 0.4 eV per atom on average, and a compound carries its elements' errors in proportion.", "The states at the Fermi level are averaged over about 0.1 eV.", "A label such as Pt1 counts that element's sites, in the structure's order.", "Our list of phases has no other structure of this formula, so none was compared."], "structure": {"cell": {"a": 4.356, "c": 10.825}, "sites": [["Sr", "2g", 0, 0.5, 0.2589], ["Sc", "1a", 0, 0, 0], ["Pt", "1b", 0.5, 0.5, 0], ["Pt", "2g", 0, 0.5, 0.6162], ["Ge", "1c", 0.5, 0.5, 0.5], ["Ge", "1d", 0, 0, 0.5], ["Ge", "2g", 0, 0.5, 0.8527]], "relaxed_in": "r²SCAN", "before_relaxation": {"source": "a calculated one from the Alexandria database", "space_group": "P-4m2", "cell": {"a": 4.372, "c": 10.994}, "sites": [["Sr", "2g", 0, 0.5, 0.2576], ["Sc", "1a", 0, 0, 0], ["Pt", "1b", 0.5, 0.5, 0], ["Pt", "2g", 0, 0.5, 0.6191], ["Ge", "1c", 0.5, 0.5, 0.5], ["Ge", "1d", 0, 0, 0.5], ["Ge", "2g", 0, 0.5, 0.8523]]}}, "values": {"formation_energy_eV_per_atom": -0.86, "energy_above_hull_meV_per_atom": 100, "cohesive_energy_eV_per_atom": 4.88, "band_gap_eV": 0.0, "states_at_fermi_level_per_eV_per_atom": 0.46, "unenhanced_sommerfeld_coefficient_mJ_per_K2_per_mol_of_atoms": 1.08, "density_g_per_cm3": 8.86, "volume_Å3_per_atom": 20.54, "magnetic_order": "none", "formation_energy_with_spin_orbit_eV_per_atom": -0.849, "band_gap_with_spin_orbit_eV": 0.0, "states_at_fermi_level_with_spin_orbit_per_eV_per_atom": 0.46, "dimensions_of_bonding": 3, "is_polar": false, "nearest_neighbours_Å": {"Pt–Ge": 2.52, "Sc–Ge": 2.7, "Sr–Ge": 3.31}, "neighbours": {"Sr": "8 Ge (4 at 3.31 and 4 at 3.40 Å), 6 Pt (4 at 3.36 and 2 at 3.55 Å) and 2 Sc at 3.55 Å", "Sc": "4 Ge at 2.70 Å, 4 Pt at 3.08 Å and 4 Sr at 3.55 Å", "Pt1": "4 Ge at 2.70 Å, 4 Sc at 3.08 Å and 4 Sr at 3.55 Å", "Pt2": "5 Ge (4 at 2.52 and 1 at 2.56 Å) and 4 Sr at 3.36 Å", "Ge1 and Ge2": "4 Pt at 2.52 Å, 4 Ge at 3.08 Å and 4 Sr at 3.40 Å", "Ge3": "3 Pt (1 at 2.56 and 2 at 2.70 Å), 2 Sc at 2.70 Å and 4 Sr at 3.31 Å"}, "shortest_distances_of_other_pairs_Å": {"Pt–Pt": 3.98}, "lowest_mixture_of_other_formulas": [{"formula": "SrPtGe2", "space_group": "Cmcm", "share_of_atoms": 0.4, "formation_energy_eV_per_atom": -0.79, "structure_is_by_analogy": true}, {"formula": "ScPtGe", "space_group": "Pnma", "share_of_atoms": 0.3, "formation_energy_eV_per_atom": -1.149, "structure_is_from": "the Materials Project"}, {"formula": "SrPtGe", "space_group": "P2_13", "share_of_atoms": 0.3, "formation_energy_eV_per_atom": -0.996, "structure_is_from": "the Materials Project"}], "energy_above_that_mixture_meV_per_atom": 100}, "notes_on_the_results": {"notes": ["The formation energy is relative to fcc Sr (ferromagnetic in r²SCAN, unlike the real metal; the moments lower that metal by about 8 meV per Sr atom), hcp Sc (ferromagnetic in r²SCAN, unlike the real metal; the moments lower that metal by about 40 meV per Sc atom), fcc Pt and diamond Ge.", "No lower state came from starting with parallel spins."]}, "run_times": {"relaxation_and_ground_state": ["The learned potential PET-MAD, first guess at the structure, which DFT may not use (10 atoms): 11 s on 4 vCPUs (AMD EPYC).", "Our DFT code, r²SCAN single point, 5 runs (10 atoms): from 22 s (192 k-points, light settings) to 42 s (192 k-points, spin-polarised, light settings) on 4 vCPUs (Intel Xeon), summing to 2.7 min.", "Our DFT code, r²SCAN relaxation (10 atoms, 196 k-points, 5 steps): 15 s on 16 vCPUs (Intel Xeon).", "Our DFT code, r²SCAN single point with band energies (10 atoms, 256 k-points, bands at 121 k-points): 24 s on 16 vCPUs (Intel Xeon).", "Our DFT code, r²SCAN single point with density of states (10 atoms, 147 k-points, 1,176-point k-mesh for the density of states): 18 s on 16 vCPUs (Intel Xeon).", "Our DFT code, r²SCAN+SOC single point with density of states (10 atoms, 147 k-points, 1,176-point k-mesh for the density of states): 58 s on 16 vCPUs (Intel Xeon).", "Together these used 42 vCPU-minutes."]}}